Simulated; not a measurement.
{"formula": "PbCrIO6", "space_group": "P312", "property": "electric field gradients and quadrupole couplings", "method": {"name": "r²SCAN", "program": "dft", "known_error": "In our tests on 74 crystals, none a known magnet or with a U, 83 quadrupole couplings lay typically 10% from the measured ones, but small ones can be far off, and in four salts with nearly degenerate d orbitals Fe's Mössbauer splittings were mostly 1.6 to 3 times too large."}, "notes": ["The gradients are for atoms at rest. Vzz is the tensor's principal value of largest size. A coupling is the size of eQVzz/h, for the isotope's tabulated quadrupole moment Q (Stone, IAEA, INDC(NDS)-0833, 2021).", "Spin–orbit coupling is left out, which can move the gradients at and beside Pb and I. In our tests it moved some heavy elements' by next to nothing, and Bi's in Bi₂Se₃ by over half.", "We haven't compared a gradient at Pb with measurement, so the known error doesn't cover it.", "The gradients are those of the magnetic state, whose order, uneven filling of the orbitals or slight distortion can give a site a gradient or an asymmetry that the structure's symmetry forbids. Where it makes a site's atoms differ, the largest is given. An NQR line leaves out the hyperfine field of that order, which would split it.", "The remaining notes are on the crystal's structure and ground state.", "With spin–orbit coupling a gap in r²SCAN is usually too narrow, so it needn't be nearer the real one than the gap without.", "r²SCAN can choose the wrong magnetic order, or give one to a crystal that really has none."], "caution": "The crystal's structure or ground state is in some doubt; see the notes after the results.", "values": {"sites": {"Pb": {"Vzz_1e21_V_per_m2": -12.9, "asymmetry": 0.01}, "Cr": {"Vzz_1e21_V_per_m2": 1.41, "asymmetry": 0.03, "isotope": "53Cr", "quadrupole_coupling_size_MHz": 5.1, "highest_NQR_line_MHz": 2.55}, "I": {"Vzz_1e21_V_per_m2": 3.7, "asymmetry": 0.1, "Vzz_axis": "along c", "isotope": "127I", "quadrupole_coupling_size_MHz": 61.6, "highest_NQR_line_MHz": 18.4}, "O": {"Vzz_1e21_V_per_m2": 13.2, "asymmetry": 0.48, "isotope": "17O", "quadrupole_coupling_size_MHz": 8.18, "highest_NQR_line_MHz": 2.35}}}, "structure": {"cell": {"a": 5.16, "c": 5.42}, "sites": [["Pb", "1a", 0, 0, 0], ["Cr", "1d", "1/3", "2/3", 0.5], ["I", "1f", "2/3", "1/3", 0.5], ["O", "6l", 0.3835, 0.0121, 0.697]], "relaxed_in": "r²SCAN", "starting_structure": "a calculated one from the Alexandria database"}, "ground_state": {"method": "r²SCAN", "program": "dft", "energy_above_hull_meV_per_atom": 62, "magnetic_order": "antiferromagnetic"}, "notes_on_the_results": {"notes": ["By Löwdin's projections, I's p orbital along the axis of Vzz holds 0.82 electrons, and the two across it 0.84 each on average. These counts move charge from anions to cations, so they compare only between sites with like neighbours, and to about 0.03 electron. In our tests an imbalance of under 0.2 electron followed the gradient poorly.", "The remaining notes are on the crystal's structure and ground state.", "A non-collinear magnetic order, of which none was calculated, is likely to be lower.", "Without a U, the gap in r²SCAN of a compound with moments on an open d shell can be several times too narrow."]}, "run_times": {"this_property": ["r²SCAN single point with electric field gradients (18 atoms, 256 k-points, spin-polarised): 17 s on 16 vCPUs (AMD EPYC).", "r²SCAN single point (18 atoms, 256 k-points, spin-polarised): 78 s on 16 vCPUs (Intel Xeon).", "Together these used 25 vCPU-minutes."]}}